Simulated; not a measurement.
{"property": "XPS core-level shifts at a defect", "host": "α-Al₂O₃", "formula": "Al2O3", "space_group": "R-3c", "defect": "As on a site of Al", "symbol": "As_Al(0)", "charge": 0, "series": ["Core-level shifts of As in α-Al₂O₃", "Core-level shifts of the host's atoms around a guest on a site of Al in α-Al₂O₃"], "method": "Every value is calculated by DFT, and not measured, in the plane-wave PAW program VASP 6.6.1. The cell has 190 sites, on a lattice from r²SCAN in our DFT code, with one mean-value k-point, a cutoff of 410 eV and the PAW files Al_GW, As_GW and O. The start is the lowest state of this charge in an earlier search of many sites, shapes and spins, in r²SCAN and HSE06. Its relaxation is in the meta-GGA r²SCAN, as a closed shell. That state's bonds, charges and core levels are used to choose at most three atoms, within 5.5 Å of the defect. On that structure, r²SCAN, the screened hybrid HSE06 and the GGA PBEsol give each one's binding energy as the difference of two total energies (ΔSCF), without and with a whole core hole. Its electron leaves the cell, the valence electrons relax, and the atoms and the other core electrons are held. The hole has no spin, and there is no spin–orbit coupling. Such an energy holds a constant of the PAW file, so only its shift is given, from a reference in the same supercell. Our own code aligns each cell with the perfect one by its far atoms' core levels, and takes out the potential of a charged defect's images, as Kumagai and Oba's point charges (Phys. Rev. B 89, 195205) in the crystal's calculated static permittivity. Bader charges are from critic2, with the smooth valence density summed in the whole density's basins, so they can differ from all-electron ones. The warm-ups start from neutral atoms' density, which in a charged cell draws a harmless warning from VASP's mixer (BRMIX).", "definitions": "A positive shift is to a higher binding energy. It's that between two peaks of one sample, with one Fermi level, in the limit of few defects. A defect that moves the Fermi level also moves all the peaks together, which isn't counted. A charged defect's own potential is counted, with no screening by free carriers or by a nearby defect of the other sign. The initial-state part is from the Kohn–Sham core level in the ground state, and the screening part is the rest, which is negative where the electrons screen the hole better than at the reference. The final state is the one that an SCF with a closed shell reached, and there are no satellites, widths or intensities. Few atoms lie beside a dilute defect, so a shift doesn't show that its peak could be seen. A small v is a vacancy.", "lab_check": "This method missed its lab check, whose mark was a mean miss of 25%. On 36 shifts of a host's atom with one or two known bonds changed, r²SCAN's mean miss was 0.63 eV, or 56% of the measured shifts' mean size (59% in HSE06 and 52% in PBEsol). Of the 34 that were measured at 0.3 eV or more, it gave 33 the right sign and 1 almost no shift, but it gave the smaller shift of Si–H in silicon the wrong sign. All are lines of O, C, Si, Ge or As, so no metal's line was checked, and none was measured at a lone defect in a bulk crystal. They are of the same bond at a surface, at an interface or in a film, where its strain, screening and charge differ. Our shift was too large in 13 of the 14 where our defect was charged (mostly O–H), and too small in 15 of the 22 where it was neutral. On 6 shifts between two forms of a guest, mostly in heavily doped or implanted samples, r²SCAN's mean miss was 2.55 eV (89%), with every sign right. Most of that miss is from two shifts in SiO₂ between forms of opposite charge, which it made about 2.5 times too large.", "known_error": "In our tests in r²SCAN, a cell about twice as large moved 35 shifts at 16 charged defects by a mean 0.02 eV (1.5% of their mean size) and at most 0.08, and 12 shifts at 6 neutral ones by a mean 0.04 eV (6%) and at most 0.15, at a deep defect in silicon. A cutoff of 600 eV with harder PAW files for the light elements moved 20 shifts by a mean 0.01 eV (0.7%). Like atoms' core levels in the perfect cells differ by up to 0.04 eV, and mostly by under 0.01, so a shift of under 0.1 eV means little. Searching 47 defects again, with three times the random moves, found a state that was over 0.1 eV lower at 5 of their 154 stable charges (3%), all in oxides.", "notes": ["This PAW file for As freezes the shallow 3d shell that holds the hole, which can put its shifts off, above all beside O or F. "], "lines": [{"line": "As 3d", "atom": "As1", "which": "the defect's own As", "neighbours_in_r²SCAN": "6 O at 2.03 to 2.14 Å", "Bader_charge_in_r²SCAN_e": 1.75, "against": "the line of As_Al(+2) in the same crystal", "shift_eV": {"r²SCAN": -2.76, "HSE06": -2.52, "PBEsol": -2.57}, "agreement_between_methods": "The three methods agree on the sign. They span 0.24 eV, or 9% of their mean size.", "parts_in_r²SCAN_eV": {"initial_state": -3.22, "screening": 0.46}, "alignment_and_images_included_in_r²SCAN_eV": -0.66, "reference_sites_in_r²SCAN": [{"neighbours": "6 O at 1.80 to 1.89 Å", "Bader_charge_e": 2.73}]}, {"line": "O 1s", "atom": "O5", "which": "the O whose bonds the defect changes most, or one of several such, which is on or near a site of its own, 2.1 Å from the nearest part of the defect", "neighbours_in_r²SCAN": "3 Al at 1.85 to 1.98 Å and 1 As at 2.14 Å", "Bader_charge_in_r²SCAN_e": -1.56, "against": "the line of O in the perfect crystal", "shift_eV": {"r²SCAN": -0.34, "HSE06": -0.32, "PBEsol": -0.32}, "agreement_between_methods": "The three methods agree on the sign. They span 0.02 eV, or 6% of their mean size.", "parts_in_r²SCAN_eV": {"initial_state": 0.21, "screening": -0.55}, "alignment_and_images_included_in_r²SCAN_eV": 0.04, "reference_sites_in_r²SCAN": [{"neighbours": "4 Al at 1.86 to 1.97 Å", "Bader_charge_e": -1.67}]}], "structure_in_r²SCAN": {"shape": "One As lies on a 6-fold site of Al, with 6 O at 2.03 to 2.14 Å.", "largest_force_eV_per_Å": 0.02, "triplet_above_the_closed_shell_at_this_structure_and_k_point_eV": 3.6, "nearest_and_most_shifted_atoms": {"columns": "atom, x, y and z (Å from the defect's middle), Bader charge (e), and initial-state shift (eV; Al 2p, As 3d and O 1s) from its own site in the perfect crystal, or for one of the defect's own atoms from its reference", "rows": ["As1 0.000 0.000 0.000 +1.75 -3.22", "O2 -1.874 -0.117 0.771 -1.54 +0.09", "O3 1.040 -1.565 0.771 -1.54 +0.08", "O4 0.837 1.683 0.770 -1.54 +0.08", "O5 -0.797 -1.297 -1.498 -1.56 +0.21", "O6 -0.724 1.340 -1.498 -1.56 +0.21", "O7 1.523 -0.042 -1.498 -1.56 +0.20", "Al8 0.001 0.000 -2.765 +2.51 +0.08", "Al9 -2.429 -1.390 -0.592 +2.51 +0.04", "Al10 0.012 2.799 -0.592 +2.51 +0.04", "Al11 2.419 -1.408 -0.592 +2.51 +0.04", "O12 -1.652 -2.631 0.733 -1.67 +0.05", "O13 -1.452 2.747 0.733 -1.67 +0.05", "O14 3.106 -0.115 0.733 -1.67 +0.05", "Al15 -0.009 -2.799 1.604 +2.51 -0.05", "Al16 -2.419 1.409 1.604 +2.51 -0.04", "O17 -3.894 -1.408 0.729 -1.67 -0.12", "O18 3.168 -2.669 0.729 -1.67 -0.12", "O19 0.729 4.078 0.729 -1.67 -0.12", "O20 -3.115 2.641 2.907 -1.67 +0.09", "O21 3.846 1.379 2.907 -1.67 +0.09"]}, "references": {"As_Al(+2)": "One As lies on a 6-fold site of Al, with 6 O at 1.80 to 1.89 Å."}, "primitive_cell_Å": ["-4.7596 0.0000 0.0000", "2.3798 -4.1219 0.0000", "-2.3798 1.3740 4.3321"], "supercell_matrix": [[-2, -3, -1], [0, 2, -1], [3, 0, -1]], "nearest_image_Å": 12.7}, "run_times": ["r²SCAN relaxation in VASP, with core levels and a triplet's single point, 2 runs (190 atoms): 457 to 783 s each on 16 vCPUs (AMD EPYC).", "r²SCAN relaxation of the perfect cell in VASP, with core levels and Bader charges (190 atoms): 284 s on 16 vCPUs (AMD EPYC).", "r²SCAN single point in VASP, and its Bader charges in critic2, 3 runs (190 atoms): 196 to 226 s each on 16 vCPUs (AMD EPYC).", "r²SCAN single points without a core hole and with each, in VASP, from a semilocal warm-up, 3 runs (190 atoms): 274 to 636 s each on 16 vCPUs (AMD EPYC).", "HSE06 single point without a core hole, in VASP, from a semilocal warm-up, 3 runs (190 atoms): 912 to 1,369 s each on 16 vCPUs (AMD EPYC).", "HSE06 single point with a core hole, in VASP, from a semilocal warm-up, 4 runs (190 atoms): 646 to 1,443 s each on 16 vCPUs (AMD EPYC, Intel Xeon).", "PBEsol single points without a core hole and with each, in VASP, from a semilocal warm-up, 3 runs (190 atoms): 173 to 454 s each on 16 vCPUs (AMD EPYC, Intel Xeon).", "PBEsol single point without a core hole, in VASP, from a semilocal warm-up (190 atoms): 63 s on 16 vCPUs (Intel Xeon)."]}